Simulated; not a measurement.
{"step": "HBr* → Br* + H*", "face": "C54-TiSi₂(111)", "about": "Part of a network of reactions for the thermal atomic layer deposition of TiSi2 on itself. The slab was cut from the crystal at rev-vdW-DF2's lattice (a = 4.805, b = 8.267, c = 8.541 Å), and is 6.9 Å thick, with its lowest 42% of atoms held and Si outermost. In rev-vdW-DF2 it had the lowest surface energy of 26 endings of 9 low-index faces that aren't polar, each in its smallest cell, at chemical potentials midway between those of the film's equilibria with its two neighbouring solids. In rev-vdW-DF2's tests of this slab with Cl, CO and an adatom, a finer k-mesh than the energies' moved an energy of adsorption by up to 0.01 eV (1.1%), a wider cell (where the site was the same) by 0.006 eV (0.5%), and more held layers by 0.04 eV (3.5%), where the percentages are of those energies' mean size. The film is taken to be this form of the crystal, though it may grow in another, or be amorphous.", "method": "Plane-wave PAW DFT in our DFT code. rev-vdW-DF2 made the structures and vibrations, from starts that learned potentials proposed, and r²SCAN+rVV10, optB88-vdW and RPBE are single points on those structures. optB88-vdW is close kin to rev-vdW-DF2, so their agreement shows little, and RPBE has no dispersion, so it binds large fragments too weakly. A star marks what is adsorbed. Each fragment is alone in its cell on a clean face, where a film that grows is crowded and rough. Energies are electronic, with no zero-point energy unless they say so. The slab is Ti24Si48, with its lowest 30 atoms held, in a cell of 1.36 nm² by 22.5 Å, with a dipole correction. Its k-mesh is 2×2 shifted for structures and 3×3 for energies, which are extrapolated from a Gaussian smearing of 0.2 eV. Each energy had a search for lower electronic states. rev-vdW-DF2's also tested for a magnet, and the other methods have spin only where it found one. Wavenumbers are with the slab held still, so by the reduced mass the stretch of a bond to one of its atoms is too low, by up to about half where that atom is much the lighter. Reactants and products are each at their lowest found, and apart, from runs that aren't among those timed here. Free molecules and solids were relaxed in rev-vdW-DF2 too, in cells and meshes of their own, and each method has one cutoff for them and the slab. Atoms count as bonded within 1.22 times the sum of their covalent radii plus 0.1 Å, and hollows of different stacking aren't told apart.", "search": "The learned potential PET-MAD began 18 scans and 40 guesses with the bonds half made, and refined the lowest, which it also tried at 24 other places. Another learned potential climbed from 32 copies of the lowest tops. DFT tried 3 of the lowest paths, and a lower one may exist. Moves between sites and conformers are taken to be faster than the step. One calculator jumped between all these structures, which is the likely cause of any warning on its trajectory's energy.", "known_errors": ["Against 15 barriers of small molecules on Ru, Rh, Ir and NiAl, derived from measurements (three are those of functionals that match molecular beams, one of them RPBE), the mean absolute error was 0.41 eV (46% of the mean size) in rev-vdW-DF2, 0.50 (55%) in r²SCAN+rVV10, 0.35 (39%) in optB88-vdW and 0.16 (18%) in RPBE. On average rev-vdW-DF2 put the 7 from the gas 0.56 eV (77%) too low, the 5 splittings on the surface 0.29 eV (31%) too low and the 3 recombinations 0.28 eV (22%) too high. In rev-vdW-DF2, 29 differences between them of over 0.2 eV (0.87 on average) were 58% off, and 86% had the right sign. So rev-vdW-DF2 missed our pass mark (0.2 eV and 25%, with differences under 50% off and 85% right in sign). RPBE met it. Trends between faces are barely tested. No measured case had a halogen, a precursor or a large ligand, or was on Mo or a silicide.", "A random 162 steps were searched again on PET-MAD alone, about three times as hard and from another seed. In rev-vdW-DF2 its top was over 0.1 eV lower (about 14% of a typical barrier) in 24, and that much higher in 11. Only 10 of the lower ones were converged saddles that lead to the products, and those were at most 0.5 eV lower.", "As a test of the program alone, VASP made r²SCAN+rVV10 single points on the same structures for 1099 steps of smaller fragments without spin. Its barriers differed from our DFT code's by a mean 0.004 eV (0.6% of their mean size), and by at most 0.03."], "outcome": "The top is a saddle that was converged on DFT's forces, with a negative curvature along its mode. DFT relaxations from its two sides gave the structures before and after it. Those could stop at 0.05 eV/Å, so either may be a shelf and no true minimum. The saddle's mode hardly changes the reacting Br–H distance, so it's mainly another motion, such as a turn, a slide or an approach to the slab.", "top_above_the_reactants_eV": {"rev-vdW-DF2": 0.0, "r²SCAN+rVV10": 0.0, "optB88-vdW": 0.01, "RPBE": 0.06, "range": "0.06 eV, of values near zero (0.01 eV without RPBE)"}, "top_above_the_free_molecule_eV": {"rev-vdW-DF2": -0.26, "r²SCAN+rVV10": -0.26, "optB88-vdW": -0.29, "RPBE": 0.1, "range": "0.39 eV, 171% of their mean size (0.03 eV without RPBE)", "signs": "differ, but only by RPBE's"}, "reaction_energy_eV": {"rev-vdW-DF2": -1.18, "r²SCAN+rVV10": -1.27, "optB88-vdW": -1.17, "RPBE": -0.99, "range": "0.28 eV, 24% of their mean size (0.10 eV without RPBE)", "signs": "agree"}, "rates": {"about": "By transition-state theory, at kT/h over the highest in free energy of the top and the two sides, with no tunnelling, diffusion or count of equivalent paths. Where two fragments meet, a constant is per site, and is to be multiplied by both coverages. The adsorbate's atoms vibrate harmonically on a rigid slab, with imaginary modes and those under 50 cm⁻¹ raised to that, which understates the entropy of what is loosely bound.", "°C": [200, 300, 400], "forward": {"rev-vdW-DF2_zero_point_change_to_the_top_eV": -0.03, "rev-vdW-DF2_prefactor_over_the_top_at_300_°C_per_s": "8.2e+11", "log10_rate_constant_per_s": {"rev-vdW-DF2": [12.2, 12.2, 12.1], "r²SCAN+rVV10": [12.2, 12.2, 12.1], "optB88-vdW": [12.1, 12.1, 12.1], "RPBE": [11.6, 11.6, 11.6], "range": [0.6, 0.6, 0.5], "range_without_RPBE": [0.1, 0.1, 0.0]}}, "backward": {"rev-vdW-DF2_zero_point_change_to_the_top_eV": -0.05, "rev-vdW-DF2_prefactor_over_the_top_at_300_°C_per_s": "6.4e+12", "log10_rate_constant_per_s": {"rev-vdW-DF2": [0.7, 2.8, 4.3], "r²SCAN+rVV10": [-0.2, 2.1, 3.7], "optB88-vdW": [0.7, 2.9, 4.4], "RPBE": [2.1, 4.0, 5.4], "range": [2.3, 1.9, 1.7], "range_without_RPBE": [0.9, 0.8, 0.7]}}, "from_the_gas": {"about": "Of an ideal gas that is trapped at every collision, and then either leaves or takes this step, on 15 sites a nm².", "collisions_per_site_and_s_at_10_Pa": [9000.0, 8200.0, 7500.0], "log10_chance_per_collision": {"rev-vdW-DF2": [-0.2, -0.4, -0.5], "r²SCAN+rVV10": [-0.2, -0.4, -0.5], "optB88-vdW": [-0.1, -0.2, -0.4], "RPBE": [-3.5, -3.3, -3.1], "range": [3.4, 3.1, 2.7], "range_without_RPBE": [0.1, 0.2, 0.1]}}}, "in_rev-vdW-DF2": {"apart": {"HBr*": "no bond to the slab", "Br*": "Br to 1 Si and 1 Ti", "H*": "H to 1 Si and 1 Ti"}, "along_the_path": {"before": {"eV_against_the_top_on_the_structures_mesh": 0.0, "parting_Br1–H2_Å": 1.49, "bonded": "no bond to the slab"}, "top": {"eV_against_the_top_on_the_structures_mesh": 0.0, "parting_Br1–H2_Å": 1.53, "bonded": "no bond to the slab"}, "after": {"eV_against_the_top_on_the_structures_mesh": -0.94, "parting_Br1–H2_Å": 2.77, "bonded": "Br to 1 Si and 1 Ti; H to 1 Si and 1 Ti"}}, "at_the_top": {"bonds_to_the_slab_Å": "none, and the nearest contact is 2.17 Å", "own_bonds_Å": {"Br1–H2": 1.53}, "bader_charge_e": -0.18, "bader_charges_e": {"Br1": -0.26, "H2": 0.07}, "work_function_eV": {"clean": 4.68, "with_it": 4.92}, "largest_move_of_a_slab_atom_Å": 0.07, "wavenumbers_cm-1": "21i 24 41 386 490 1412", "structure_Å": "Br1 0.00 0.00 2.57; H2 0.51 -0.39 1.17"}}, "notes": ["No barrier was sought between the gas and its adsorbed state."], "run_times": ["a search for a fragment's poses with the learned potential PET-MAD (74 atoms): 163 s on 16 vCPUs (AMD EPYC).", "a search for a step's saddles with the learned potential PET-MAD (74 atoms): 993 s on 16 vCPUs (AMD EPYC).", "rev-vdW-DF2 search for a saddle and its ends in our DFT code, with the learned potential PET-MAD choosing the steps, 2 runs (74 atoms): 152 to 641 s each on 16 vCPUs (AMD EPYC).", "rev-vdW-DF2 relaxation of a slab in our DFT code (72 atoms): 25 s on 16 vCPUs (AMD EPYC).", "rev-vdW-DF2 single point on a slab in our DFT code, with a search for lower electronic states, 3 runs (72 to 74 atoms): 15 to 297 s each on 16 vCPUs (AMD EPYC, Intel Xeon).", "r²SCAN+rVV10 single point on a slab in our DFT code, with a search for lower electronic states, 2 runs (72 to 74 atoms): 68 to 139 s each on 16 vCPUs (AMD EPYC).", "optB88-vdW single point on a slab in our DFT code, with a search for lower electronic states, 2 runs (72 to 74 atoms): 23 to 43 s each on 16 vCPUs (AMD EPYC).", "RPBE single point on a slab in our DFT code, with a search for lower electronic states, 2 runs (72 to 74 atoms): 29 to 31 s each on 16 vCPUs (AMD EPYC).", "searches for saddles and their ends with a learned potential, and not DFT (74 atoms): 19 s on one shared H100.", "rev-vdW-DF2 force constants of an adsorbate by finite differences in our DFT code (74 atoms): 144 s on 16 vCPUs (AMD EPYC)."]}